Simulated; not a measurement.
{"formula": "C11H9FN2O2", "space_group": "P-1", "property": "refractive index and optical absorption", "method": {"name": "r²SCAN+rVV10 by independent particles, moved to HSE06's gap, without excitons, local fields, phonons or spin–orbit coupling", "program": "dft", "known_error": "In our tests on three crystals of molecules or rare-gas atoms the refractive index was 6 to 9% too high, partly because their relaxed cells are denser than the measured ones."}, "notes": ["Local fields, which are strong in a molecule or a molecular ion, would lower the index most along its bonds, and can halve the birefringence, though they hardly changed a carbonate's.", "The onsets rest on HSE06's gap, which is too narrow in such crystals, and leave out excitons, which lower a real edge and so take back much of that error, or reverse it. In our two tests, that gap lay 0.3 and 0.4 eV above the measured edge of absorption.", "Coordinates of k are in the reciprocal axes of the conventional cell.", "The remaining notes are on the crystal's structure and ground state.", "In a crystal of molecules, the gap in r²SCAN+rVV10 was typically 35 to 45% narrower than by G₀W₀ in our tests."], "values": {"refractive_index_at_long_wavelengths": 1.76, "electronic_permittivity": 3.11, "refractive_index_at_589_nm": 1.81, "refractive_index_at_589_nm_by_polarisation": {"at 38° from a": 1.68, "nearly perpendicular to the ab plane": 1.72, "at 31° from b": 2.01}, "birefringence_at_long_wavelengths": 0.287, "birefringence_at_589_nm": 0.326, "abbe_number": 22, "onset_of_direct_absorption_at_1_per_μm_eV": 4.32, "onset_above_band_gap_eV": 0.05, "onset_of_direct_absorption_at_10_per_μm_eV": 4.38, "direct_absorption_at_589_nm_per_μm": 0, "efficiency_of_an_ideal_solar_cell_0.5_μm_thick_by_direct_absorption_percent": 0.0}, "structure": {"cell": {"a": 5.845, "b": 8.368, "c": 10.089, "alpha": 107.42, "beta": 93.32, "gamma": 97.67}, "sites": [["C", "2i", 0.0357, 0.145, 0.2725], ["C", "2i", 0.0731, 0.9889, 0.2705], ["C", "2i", 0.0712, 0.1122, 0.6641], ["C", "2i", 0.1926, 0.6202, 0.6676], ["C", "2i", 0.257, 0.3635, 0.0237], ["C", "2i", 0.2919, 0.4907, 0.1521], ["C", "2i", 0.2984, 0.8761, 0.6036], ["C", "2i", 0.3874, 0.6298, 0.7757], ["C", "2i", 0.4009, 0.2404, -0.0041], ["C", "2i", 0.4216, 0.7561, 0.9048], ["C", "2i", 0.4674, 0.493, 0.2522], ["H", "2i", 0.0316, 0.553, 0.6873], ["H", "2i", 0.1485, 0.2236, 0.2274], ["H", "2i", 0.1213, 0.3619, 0.9451], ["H", "2i", 0.1829, 0.5886, 0.1765], ["H", "2i", 0.2333, 0.5515, 0.5638], ["H", "2i", 0.31, 0.8525, 0.9294], ["H", "2i", 0.3627, 0.0967, 0.5554], ["H", "2i", 0.379, 0.1424, 0.8956], ["H", "2i", 0.4915, 0.591, 0.3527], ["O", "2i", 0.0413, 0.2508, 0.6549], ["O", "2i", 0.4625, 0.8156, 0.5479], ["N", "2i", 0.1475, 0.7879, 0.6664], ["N", "2i", 0.2542, 0.034, 0.6078], ["F", "2i", 0.2532, 0.9238, 0.2113]], "relaxed_in": "r²SCAN+rVV10", "starting_structure": "a measured one from the Crystallography Open Database"}, "ground_state": {"method": "r²SCAN+rVV10", "program": "dft", "energy_above_hull_meV_per_atom": 248, "magnetic_order": "none"}, "notes_on_the_results": {"notes": ["Every transition is moved up by 0.87 eV, which makes the least direct gap 4.26 eV, as in HSE06. That is also its band gap.", "The transition across r²SCAN+rVV10's least direct gap, at the zone-boundary point k = (0, 0.5, −0.5), is forbidden or nearly so: its Kane energy 2|p|²/m is under 0.01 eV. The first transition at that point whose mean Kane energy is 1 eV or more lies 0.10 eV higher.", "Some polarisation reaches 1 per μm at 4.30 eV, and at 4.68 eV all of them do, a spread of 0.38 eV. The first polarisation lies at 16° from b and the last nearly perpendicular to the ab plane, 83° apart.", "Up to 11 eV, the mean ε₂, smoothed by 0.1 eV, has peaks of 3.4 at 4.8 eV, 6.4 at 6.1 eV, 2.8 at 7.6 eV and 0.89 at 9.1 eV.", "The remaining notes are on the crystal's structure and ground state.", "Its volume ends 7% smaller than in the measured structure from which it began. The calculation leaves out thermal and zero-point expansion."]}, "run_times": {"this_property": ["HSE06 single point with band energies (50 atoms, 12 k-points, bands at 4 k-points): 21 s on 16 vCPUs (AMD EPYC).", "r²SCAN+rVV10 single point with independent-particle optics (50 atoms, 45 k-points, 198 bands, k·p interpolation between the k-points): 23 s on 16 vCPUs (AMD EPYC).", "r²SCAN+rVV10 single point with independent-particle optics (50 atoms, 45 k-points, 1 k-point for the optics, 69 empty bands): 25 s on 16 vCPUs (AMD EPYC).", "Together these used 18 vCPU-minutes."]}}